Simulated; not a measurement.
{"material": "amorphous Nb₅₅Hf₄₅ oxide", "nominal_atomic_percent": {"Hf": 13.74, "Nb": 16.79, "O": 69.47}, "how_its_cells_were_made": "The learned potential PET-MAD-S 1.6 cooled 6 melts of about 99 atoms (starting temperature 3900 to 4400 K) at 85 to 97 K/ps, with its pressure corrected to DFT's, to 45% of their starting temperature, and then to 300 K in a few ps. VASP, in r²SCAN+rVV10 without spin, then relaxed each glass's atoms and volume at 0 K. Springs kept the hot anions from pairing. So fast a quench leaves more disorder than a real glass has, and the composition may really crystallise or unmix.", "cell": "Number 2 of 6. One cell's values scatter about the glass's.", "atoms_in_the_cell": {"Hf": 13, "Nb": 18, "O": 71}, "structure": {"method": "A learned potential's quench, last relaxed in r²SCAN+rVV10 by our DFT code.", "cubic_cell_side_angstrom": 11.105, "positions_angstrom": {"Hf": [[8.92, 8.42, 6.88], [8.51, 0.03, 10.94], [6.29, 5.29, 6.08], [6.86, 4.62, 9.99], [3.51, 6.81, 5.33], [3.29, 10.72, 5.04], [0.19, 2.26, 9.38], [5.74, 7.26, 8.62], [2.14, 0.04, 10.73], [3.65, 1.39, 8.03], [0.31, 5.38, 10.07], [1.26, 2.65, 1.95], [2.76, 4.82, 7.86]], "Nb": [[4.39, 4.02, 1.18], [7.35, 2.52, 4.65], [6.23, 8.44, 5.15], [3.53, 9.13, 2.22], [0.78, 7.83, 0.98], [5.87, 1.49, 10.26], [4.58, 1.31, 2.69], [8.47, 7.52, 10.51], [0.56, 6.58, 6.35], [6.48, 6.86, 2.41], [2.76, 8.11, 8.9], [8.83, 0.95, 7.77], [0.5, 9.22, 4.67], [9.79, 0.68, 2.94], [9.15, 5.96, 4.81], [8.86, 3.53, 1.18], [9.15, 8.51, 2.67], [3.35, 3.7, 4.8]], "O": [[7.56, 7.93, 1.25], [3.09, 2.97, 6.86], [0.94, 5.93, 8.11], [5.75, 3.5, 5.18], [2.53, 7.59, 7.07], [0.44, 0.96, 2.79], [8.83, 9.3, 10.29], [8.24, 5.16, 0.33], [9.39, 10.4, 7.26], [9.2, 1.9, 4.16], [9.96, 10.23, 4.1], [1.64, 3.88, 9.29], [0.91, 9.64, 0.4], [10.16, 2.25, 7.64], [3.55, 9.93, 0.63], [0.93, 1.63, 0.15], [9.88, 0.79, 9.66], [3.98, 11.01, 6.85], [4.43, 3.28, 3.01], [10.91, 5.52, 4.76], [7.69, 1.65, 6.31], [6.47, 1.34, 3.56], [8.41, 6.4, 3.07], [4.05, 0.81, 10.08], [9.61, 7.97, 4.65], [1.35, 10.6, 5.6], [2.11, 9.78, 9.16], [7.19, 9.49, 6.23], [0.5, 5.93, 0.81], [8.08, 4.44, 5.3], [5.45, 2.21, 8.53], [9.07, 1.48, 1.24], [3.93, 6.18, 8.84], [1.86, 3.21, 3.87], [3.74, 1.51, 4.5], [5.57, 5.45, 1.62], [4.28, 5.12, 6.34], [2.15, 9.73, 3.5], [9.76, 6.41, 6.76], [6.52, 0.06, 0.21], [2.58, 4.02, 1.06], [10.56, 3.56, 1.97], [3.47, 5.37, 3.92], [4.27, 8.76, 4.88], [11.1, 8.5, 6.54], [7.81, 3.55, 2.66], [5.34, 7.28, 6.61], [9.81, 6.58, 9.68], [7.44, 0.68, 9.12], [1.81, 1.15, 8.88], [5.01, 4.12, 10.48], [0.03, 8.43, 2.79], [1.99, 5.21, 5.99], [5.06, 8.04, 2.18], [7.44, 2.82, 10.7], [5.79, 6.51, 4.26], [10.28, 3.76, 10.34], [4.57, 10.59, 3.24], [6.61, 6.65, 10.33], [6.64, 5.2, 8.06], [9.84, 7.73, 0.97], [7.75, 7.92, 8.47], [7.63, 7.01, 5.82], [7.24, 8.66, 3.58], [1.56, 7.53, 4.81], [2.94, 1.23, 1.77], [2.41, 7.62, 1.93], [5.25, 2.24, 1.01], [4.54, 8.69, 9.19], [8.96, 10.22, 1.8], [1.66, 7.32, 10.24]]}}, "density": {"method": "The volume that VASP's r²SCAN+rVV10 gave after the learned potential's quench.", "known_error": "It was 4% from the measured density (root mean square) in 45 oxide glasses and dense films.", "g_per_cm3": 6.22}, "thermal_conductivity": {"method": "Calculated by the harmonic theory of Allen and Feldman, in r²SCAN+rVV10 without spin, by our plane-wave PAW DFT code. That relaxed the cell's atoms again at its volume, to 0.003 eV/Å, and found its force constants by perturbation theory, at 500 eV and Γ. They were interpolated to 4×4×4 wavevectors, with the long-ranged forces of the Born charges. A mode's diffusivity sums its couplings to the others by the heat flux, and we gave that sum's delta function a Gaussian's standard deviation of 1.1 meV, which is four spacings of the lower half of the modes. The modes have Bose–Einstein statistics, and the structure is frozen at every temperature. Anharmonicity, the long free paths of sound waves, any electrons' heat and a film's interfaces are left out.", "known_error": "It usually reads low, and it failed its check on films. For about 55 bulk oxide glasses at room temperature, it gave a median 0.8 of the measured value, and 0.65 to 1.1 for eight in ten. About a quarter of those were measured as diffusivities, which we multiplied by our own heat capacities. For 19 oxide and nitride films the median was 0.8 too, but that range was 0.5 to 1.6, and it predicted the changes between one laboratory's films no better than assuming none. In–Zn and In–Ga–Zn oxides read 0.45 to 0.75, and no oxide of Hf or Zr could be checked. Other temperatures are nearly unchecked, and the cold values can be much lower still, as Si₃N₄'s was at 100 K.", "at_300_k_w_per_m_k": 0.74, "along_x_y_and_z_at_300_k_w_per_m_k": [0.793, 0.687, 0.738], "by_temperature_w_per_m_k": {"100 K": 0.356, "150 K": 0.495, "200 K": 0.601, "250 K": 0.681, "300 K": 0.74, "400 K": 0.816, "500 K": 0.86, "600 K": 0.886}}, "dielectric_response": {"method": "Perturbation theory in r²SCAN+rVV10 by our DFT code, on a shifted 2×2×2 mesh, with the ions' part from the harmonic modes at Γ. One soft mode can dominate that part in a cell.", "known_error": "These weren't themselves checked against measurements. In 356 oxide cells both constants were a median 2% above those of a method in VASP, whose static constant erred by about 25% against measured oxides. That one was 1.6 to 1.8 times too high for five of nine films with much La or Zr, and only 0.4 to 0.6 of the four highest measured constants, those of Nb₂O₅, SrTa₂O₆, LaLuO₃ and a bismuth borate.", "electronic_dielectric_constant": 4.53, "static_dielectric_constant": 20.7, "mean_born_charges_e": {"Hf": 5.2, "Nb": 5.92, "O": -2.45}}, "run_times": ["r²SCAN+rVV10 relaxation, perturbation theory with a field and Allen–Feldman sums in our DFT code (102 atoms): 694 s on 16 vCPUs (AMD EPYC)."]}